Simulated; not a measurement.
{"formula": "Mg2Co6C", "space_group": "Fm-3m", "property": "electric field gradients and quadrupole couplings", "method": {"name": "r²SCAN", "program": "dft", "known_error": "In our tests on 74 crystals, none a known magnet or with a U, 83 quadrupole couplings lay typically 10% from the measured ones, but small ones can be far off, and in four salts with nearly degenerate d orbitals Fe's Mössbauer splittings were mostly 1.6 to 3 times too large."}, "notes": ["The gradients are for atoms at rest. Vzz is the tensor's principal value of largest size. A coupling is the size of eQVzz/h, for the isotope's tabulated quadrupole moment Q (Stone, IAEA, INDC(NDS)-0833, 2021).", "The gradients are those of the magnetic state, whose order, uneven filling of the orbitals or slight distortion can give a site a gradient or an asymmetry that the structure's symmetry forbids. Where it makes a site's atoms differ, the largest is given. An NQR line leaves out the hyperfine field of that order, which would split it.", "The remaining notes are on the crystal's structure and ground state.", "r²SCAN puts the magnetic metals Cr, Fe and Co too low in energy beside many of their compounds, so one that has been made can seem unstable, most of all where that element is among its competing phases.", "r²SCAN can give a metal moments that are too large, or that the real one lacks, and can choose the wrong order."], "structure": {"cell": {"a": 7.4}, "sites": [["Mg", "8c", 0.25, 0.25, 0.25], ["Co", "24e", 0.2577, 0, 0], ["C", "4a", 0, 0, 0]], "relaxed_in": "r²SCAN", "starting_structure": "a calculated one from the Alexandria database"}, "values": {"sites": {"Mg": {"Vzz_1e21_V_per_m2": 0.0}, "Co": {"Vzz_1e21_V_per_m2": -6.5, "asymmetry": 0.0, "Vzz_axis": "along ⟨100⟩ (towards a neighbouring C)", "isotope": "59Co", "quadrupole_coupling_size_MHz": 66.0, "highest_NQR_line_MHz": 14.1}, "C": {"Vzz_1e21_V_per_m2": 0.0}}}, "ground_state": {"method": "r²SCAN", "program": "dft", "energy_above_hull_meV_per_atom": 160, "magnetic_order": "ferromagnetic"}, "notes_on_the_results": {"notes": ["Among the atoms of Co, Vzz lies along 3 different directions.", "By Löwdin's projections, Co's d orbitals hold 7.89 electrons, and dxy + dx²−y² − (dxz + dyz)/2 − dz² is +0.06, with z along the axis of Vzz. These counts move charge from anions to cations, so they compare only between sites with like neighbours, and to about 0.03 electron. A positive imbalance makes Vzz more positive, but uneven p orbitals, which aren't counted, often outweigh it."]}, "run_times": {"this_property": ["r²SCAN single point with electric field gradients (9 atoms, 16×16×16 k-mesh, spin-polarised): 59 s on 16 vCPUs (AMD EPYC).", "r²SCAN single point with electric field gradients (9 atoms, 12×12×12 k-mesh, spin-polarised): 91 s on 4 vCPUs (Intel Xeon).", "r²SCAN single point (9 atoms, 1,024 k-points, spin-polarised): 57 s on 4 vCPUs (AMD EPYC).", "Together these used 26 vCPU-minutes."]}}